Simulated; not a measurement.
{"formula": "LaMg3Bi3", "space_group": "R-3", "property": "large polarons", "method": {"name": "r²SCAN+rVV10, by Fröhlich's model and Feynman's solution of it, from the band masses, the Born charges and the vibrations at Γ, with the response to a field in r²SCAN", "program": "dft", "known_error": "In our tests on six simple semiconductors and halides, the electrons' coupling lay within 20% of the value that follows from measurements in five (listed by Devreese, arXiv:cond-mat/0004497) and was half of it in CuCl (whose measured phonon we took from memory), and holes, edges of d or f bands and compounds of Pb, Bi or Po weren't tested."}, "notes": ["Spin–orbit coupling is left out. Where an edge is made of the levels of Bi, other than s levels, it can change that carrier's mass severalfold, and the other values change with the mass.", "Masses are in electron masses, at the polar phonons' energy from each band edge, and α is the Fröhlich coupling. The model leaves out short-range forces, which can trap a carrier whatever its α.", "Here k is in the reciprocal vectors of the cell that is given.", "The remaining notes are on the crystal's structure and ground state.", "Without spin–orbit coupling, the gap in r²SCAN+rVV10 of a compound of Pb, Bi or Po can be far wider than the real one, as it is in PbTe and Bi₂Te₃.", "With spin–orbit coupling a gap in r²SCAN+rVV10 is usually too narrow, so it needn't be nearer the real one than the gap without."], "caution": "Some of these results are doubtful; see the notes after them.", "structure": {"cell": {"a": 8.25, "c": 22.95}, "sites": [["La", "6c", 0, 0, 0.1663], ["Mg", "18f", 0.0022, 0.3343, 0.6235], ["Bi", "18f", 0.0014, 0.3319, 0.42]], "relaxed_in": "r²SCAN+rVV10", "starting_structure": "a guess, made by putting other elements into another crystal's structure, and relaxing or resizing it with learned potentials"}, "values": {"electron_frohlich_coupling": 0.672, "electron_polaron_binding_meV": 13, "electron_polaron_mass_m_e": 0.57, "hole_frohlich_coupling": 0.587, "hole_polaron_binding_meV": 12, "hole_polaron_mass_m_e": 0.42, "mean_longitudinal_polar_phonon_meV": 20}, "ground_state": {"method": "r²SCAN+rVV10", "program": "dft", "energy_above_hull_meV_per_atom": 0, "magnetic_order": "none"}, "notes_on_the_results": {"notes": ["ε∞ is 12.70 and ε₀ is 20.1, and 1/ε∞ − 1/ε₀, as a mean over directions, is 0.0289. The longitudinal polar modes that screen most lie between 14 and 30 meV.", "Electrons, at a point near k = (0, 0.5, 0.6): the conductivity mass is 0.47, and α uses ⟨√m⟩² = 0.74. Summed over the polar modes, α is 0.67, and with a mean phonon of 20 meV the length √(ħ/2mω) is 16.1 Å. The polaron is bound by 13.4 meV, and its mass is 0.57. With the band's anisotropy, the coupling adds to the polaron's mass, to first order, as α = 1.07 would in a round band. By direction and band, the masses run from about 0.17 to 15 or more, so one mass stands for them only roughly. The band is no ellipsoid, and by a rough estimate its warping could change the polaron's mass by a tenth to a fifth.", "Holes, at Γ: the conductivity mass is 0.35, and α uses ⟨√m⟩² = 0.60. Summed over the polar modes, α is 0.59, and with a mean phonon of 20 meV the length √(ħ/2mω) is 17.8 Å. The polaron is bound by 11.8 meV, and its mass is 0.42. With the band's anisotropy, the coupling adds to the polaron's mass, to first order, as α = 1.02 would in a round band. By direction and band, the masses run from about 0.076 to 2.7 or more, so one mass stands for them only roughly.", "Each band within 0.12 eV of an edge is calculated out to 0.4 Å⁻¹ from it, and interpolated smoothly between the calculated directions. The conductivity mass is from the carriers' mean squared speed in those bands, by Boltzmann's weights. Their kT is set to two fifths of the phonons' energy, so that a parabolic band's current would be carried at that energy.", "For the coupling and the range of masses, a band is taken as a parabola in each direction, which understates α and the polaron's mass where it flattens further out. Where it doesn't reach the phonons' energy, the parabola is fitted where it comes nearest to that, and is rough. In the coupling, a split-off band counts by its Boltzmann factor at 300 K, or is left out if it's over 0.04 eV away and flat in some direction. A polaron's mass is the conductivity mass times the factor that Feynman's whole solution gives for the ellipsoid that best fits its band.", "With so narrow a calculated gap, ε∞ and a light band's mass can be far off, and the polarons' values with them."]}, "run_times": {"this_property": ["r²SCAN+rVV10 finite-difference Γ-point phonons with their ground state (14 atoms, 4×4×4 k-mesh): 2.3 min on 16 vCPUs (AMD EPYC).", "r²SCAN DFPT permittivity and Born charges with their ground state (14 atoms, 4×4×4 k-mesh, 6×6×6 k-mesh for the density and further k-points of its own for the field's response): 2.8 min on 16 vCPUs (AMD EPYC).", "r²SCAN+rVV10 single point with band energies, 2 runs (14 atoms, 25 k-points): 14 s (bands at 77 k-points) and 23 s (bands at 393 k-points) on 16 vCPUs (AMD EPYC).", "r²SCAN+rVV10 single point with band energies (14 atoms, 25 k-points, bands at 1 k-point): 15 s on 4 vCPUs (Intel Xeon).", "r²SCAN+rVV10 single point with band energies (14 atoms, 25 k-points, bands at 393 k-points): 1.9 min on 16 vCPUs (Intel Xeon).", "Together these used 2.0 vCPU-hours."]}}